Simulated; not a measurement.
{"formula": "AlP", "space_group": "P6_3mc", "property": "Seebeck coefficient against doping and temperature", "of": {"carriers": "holes"}, "method": {"name": "Boltzmann equation at a constant relaxation time, on r²SCAN's bands with spin–orbit coupling", "program": "The DFT code and BoltzTraP2 26.3.1", "known_error": "In our only tests with gaps over 1 eV in r²SCAN, on three oxides and TiCoSb, whose gaps reach 2.2 eV, it fell short of all 14 measured coefficients, typically by a third."}, "notes": ["BoltzTraP2 interpolated the bands from 252 k-points that symmetry leaves distinct, and misses further points near the edges by about 3 meV.", "Each mass is that of one parabolic band with as many holes and the same conductivity or Seebeck coefficient.", "The values without an axis are for grains of all orientations side by side.", "While one sign of carrier conducts, the coefficient depends on how the relaxation time changes with energy, and not on its length. The second set of values has scattering in proportion to the density of states, which in doped crystals missed measurements by more, nearly always falling short, and sometimes had the wrong sign.", "Doping only moves the Fermi level in the static crystal's bands, which is crude at 10²¹ per cm³. Phonon drag and polarons are left out, and whether the crystal can be so doped or so heated isn't calculated.", "The remaining notes are on the crystal's structure and ground state.", "The gap in r²SCAN is typically 20 to 30% too narrow, by our tests."], "caution": "Some of these results are doubtful; see the notes after them.", "structure": {"cell": {"a": 3.868, "c": 6.35}, "sites": [["Al", "2b", "1/3", "2/3", 0], ["P", "2b", "1/3", "2/3", 0.3748]], "relaxed_in": "r²SCAN", "starting_structure": "a calculated one from the Alexandria database"}, "values": {"net_doping_per_cm3": [1e+18, 1e+19, 1e+20, 1e+21], "seebeck_coefficient_microvolt_per_K": {"300 K": [539, 344, 166, 56], "600 K": [646, 448, 257, 104], "900 K": [708, 510, 315, 143]}, "seebeck_coefficient_with_scattering_by_density_of_states_microvolt_per_K": {"300 K": [447, 259, 115, 34], "600 K": [571, 374, 192, 65], "900 K": [636, 439, 248, 95]}, "seebeck_coefficient_by_axis_microvolt_per_K": {"a": {"300 K": [537, 343, 164, 54], "600 K": [641, 443, 252, 101], "900 K": [702, 504, 310, 140]}, "c": {"300 K": [543, 347, 170, 60], "600 K": [657, 460, 269, 110], "900 K": [720, 522, 327, 149]}}, "conductivity_over_relaxation_time_1e18_per_ohm_m_s": {"300 K": [0.028, 0.28, 2.8, 28], "600 K": [0.028, 0.28, 2.8, 28], "900 K": [0.028, 0.28, 2.8, 28]}, "conductivity_over_relaxation_time_by_axis_1e18_per_ohm_m_s": {"a": {"300 K": [0.03, 0.3, 3.0, 29], "600 K": [0.03, 0.3, 3.0, 29], "900 K": [0.029, 0.29, 2.9, 29]}, "c": {"300 K": [0.022, 0.22, 2.3, 28], "600 K": [0.024, 0.24, 2.4, 28], "900 K": [0.025, 0.25, 2.6, 28]}}, "fermi_level_below_the_valence_band_top_eV": {"300 K": [-0.09, -0.02, 0.05, 0.24], "600 K": [-0.24, -0.12, 0.01, 0.23], "900 K": [-0.42, -0.24, -0.05, 0.2]}, "conductivity_mass_in_electron_masses": {"300 K": [1.0, 1.0, 1.0, 0.99], "600 K": [1.0, 1.0, 1.0, 0.99], "900 K": [1.0, 1.0, 1.0, 1.0]}, "seebeck_mass_in_electron_masses": {"300 K": [1.4, 1.4, 1.5, 1.9], "600 K": [1.6, 1.6, 1.7, 1.9], "900 K": [1.8, 1.8, 1.8, 1.9]}, "highest_power_factor_over_relaxation_time_1e10_W_per_m_K2_s": {"300 K": 9.2, "600 K": 31, "900 K": 58}, "doping_at_that_power_factor_per_cm3": {"300 K": 8e+20, "600 K": 1e+21, "900 K": 1e+21}, "seebeck_coefficient_at_that_power_factor_microvolt_per_K": {"300 K": 65, "600 K": 104, "900 K": 143}, "with_a_coefficient_of_at_least_100_microvolt_per_K": {"highest_power_factor_over_relaxation_time_1e10_W_per_m_K2_s": {"300 K": 8.4}, "doping_at_that_power_factor_per_cm3": {"300 K": 3e+20}, "seebeck_coefficient_at_that_power_factor_microvolt_per_K": {"300 K": 101}}, "gap_of_these_bands_eV": 2.28}, "ground_state": {"method": "r²SCAN", "program": "dft", "energy_above_hull_meV_per_atom": 5, "magnetic_order": "none"}, "notes_on_the_results": {"notes": ["The bands have a gap of 2.28 eV, against a gap of 2.30 eV without spin–orbit coupling.", "Within 0.3 eV of their top, the valence bands have maxima at Γ (one valley), at Γ (one valley, 0.03 eV lower) and at Γ (one valley, in one spin–orbit branch, 0.15 eV lower). Where the coupling parts the spins, a valley that is named for a point may lie beside it.", "The highest power factor is sought among the dopings of 10¹⁷ to 10²¹ per cm³ that give the coefficient the carriers' own sign, and leave the Fermi level within 0.5 eV of the gap. At 600 and 900 K it is still rising at one of those limits. At 300 K its coefficient is under 100 μV/K in size, so the carriers' own conduction of heat would leave a poor thermoelectric.", "The remaining notes are on the crystal's structure and ground state.", "The crystal lies 5 meV per atom above another structure of this formula, a measured one (COD 9008831) in space group F-43m."]}, "run_times": {"this_property": ["r²SCAN+SOC single point with band energies, 2 runs (4 atoms, 144 k-points): 10 s (bands at 56 k-points) and 10 s (bands at 98 k-points) on 4 vCPUs (AMD EPYC).", "r²SCAN+SOC single point with band energies (4 atoms, 144 k-points, bands at 138 k-points): 6 s on 16 vCPUs (AMD EPYC).", "BoltzTraP2, band interpolation and Boltzmann transport (4 atoms, 14 bands, 252 irreducible k-points): 9 s on 4 vCPUs (AMD EPYC).", "BoltzTraP2, band interpolation and search for valleys (4 atoms, 14 bands, 252 irreducible k-points): 6 s on 4 vCPUs (AMD EPYC).", "Together these used 3.9 vCPU-minutes."]}}